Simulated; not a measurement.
{"formula": "RbCO2N5", "space_group": "Cc", "property": "dielectric response", "method": {"name": "r²SCAN perturbation theory, at 0 K", "program": "dft", "known_error": "In our tests against measurements, in r²SCAN, electronic permittivities of main-group and closed-shell compounds were typically 4% too high (65 crystals), and static ones under 20 were 4% off (85, mostly measured at room temperature)."}, "notes": ["The indices and the reflectance, at normal incidence, hold well below the gap and above the vibrations, and the polarisability is by Clausius and Mossotti's relation. A single permittivity is a mean over directions, and the single index and the reflectance follow from the mean electronic permittivity. The principal indices are listed lowest first, and the birefringence is their spread.", "Tensors have x along a and y in the plane of a and b, and a Born tensor is that of the atom at its site's listed position, with a row for each direction of the field. An element's sites are numbered in the structure's order.", "The listed frequencies are harmonic, at Γ and transverse, with each degenerate set given once. Stability away from Γ wasn't calculated.", "The static permittivity is for a cell that keeps its shape, so it leaves out any part from a piezoelectric strain.", "The remaining notes are on the crystal's structure and ground state.", "The gap in r²SCAN is typically 20 to 30% too narrow, by our tests."], "values": {"static_permittivity": 4.33, "electronic_permittivity": 2.42, "ionic_permittivity": 1.91, "refractive_index": 1.55, "principal_refractive_indices": [1.491, 1.571, 1.599], "birefringence": 0.108, "reflectance_below_the_gap": 0.047, "electronic_polarisability_Å3_per_formula_unit": 10.4, "static_permittivity_tensor": [[4.53, 0, 0.36], [0, 3.99, 0], [0.36, 0, 4.48]], "electronic_permittivity_tensor": [[2.48, 0, 0.14], [0, 2.47, 0], [0.14, 0, 2.3]], "born_charges_e": [{"site": "Rb", "mean": 1.29, "tensor": [[1.51, 0, 0.04], [0.05, 1.18, 0.04], [0.02, 0.01, 1.18]]}, {"site": "C", "mean": -0.04, "tensor": [[0.21, 0.25, -0.18], [0.29, -0.22, 0.47], [-0.2, 0.49, -0.09]]}, {"site": "O1", "mean": -0.92, "tensor": [[-0.97, 0.39, 0.24], [0.43, -1.08, -0.4], [0.28, -0.55, -0.69]]}, {"site": "O2", "mean": -0.93, "tensor": [[-1.52, 0.16, -0.38], [0.12, -0.69, 0.16], [-0.4, 0.24, -0.6]]}, {"site": "N1", "mean": -0.3, "tensor": [[-0.13, -0.38, -0.24], [0.07, -0.4, -0.05], [0.07, -0.24, -0.38]]}, {"site": "N2", "mean": -0.26, "tensor": [[-0.34, -0.36, 0.23], [-0.36, -0.24, -0.11], [0.26, -0.08, -0.2]]}, {"site": "N3", "mean": -0.31, "tensor": [[-0.12, 0.11, 0.08], [-0.32, -0.4, -0.16], [-0.27, -0.12, -0.42]]}, {"site": "N4", "mean": 1.74, "tensor": [[2.09, 0.11, 0.26], [0.14, 1.79, -0.91], [0.29, -1.18, 1.34]]}, {"site": "N5", "mean": -0.26, "tensor": [[-0.72, -0.03, -0.06], [-0.05, 0.07, -0.27], [-0.05, -0.26, -0.13]]}], "infrared_active_frequencies_cm-1": [37, 49, 68, 68, 76, 77, 86, 87, 94, 97, 106, 111, 118, 131, 135, 147, 160, 240, 249, 270, 273, 468, 469, 554, 554, 682, 686, 750, 750, 786, 787, 854, 858, 1006, 1008, 1055, 1055, 1069, 1069, 1202, 1205, 1206, 1206, 1346, 1350, 1418, 1423, 1448, 1449, 1546, 1551], "permittivity_that_each_adds": [0.01, 0.05, 0.45, 0.01, 0.39, 0.18, 0.13, 0.01, 0.07, 0.01, 0.35, 0.03, 0.03, 0.01, 0.02, 0.02, 0.0, 0.02, 0.01, 0.0, 0.0, 0.0, 0.0, 0.0, 0.0, 0.01, 0.0, 0.0, 0.0, 0.0, 0.0, 0.01, 0.01, 0.01, 0.0, 0.0, 0.0, 0.0, 0.0, 0.0, 0.0, 0.0, 0.0, 0.01, 0.0, 0.01, 0.01, 0.01, 0.0, 0.0, 0.02], "other_optical_frequencies_cm-1": [], "highest_polar_longitudinal_frequency_cm-1": 1569}, "structure": {"cell": {"a": 12.038, "b": 5.159, "c": 8.805, "beta": 93.95}, "sites": [["Rb", "4a", 0, 0.0562, 0], ["C", "4a", 0.2489, 0.263, 0.7807], ["O", "4a", 0.2253, 0.0967, 0.4252], ["O", "4a", 0.3926, 0.0491, 0.9061], ["N", "4a", 0.1396, 0.4981, 0.1514], ["N", "4a", 0.1413, 0.2935, 0.7396], ["N", "4a", 0.2429, 0.4096, 0.1416], ["N", "4a", 0.2911, 0.0585, 0.8769], ["N", "4a", 0.314, 0.4417, 0.7235]], "relaxed_in": "r²SCAN", "starting_structure": "a measured one from the Crystallography Open Database"}, "ground_state": {"method": "r²SCAN", "program": "dft", "energy_above_hull_meV_per_atom": 626, "magnetic_order": "none"}, "notes_on_the_results": {"notes": ["Of the 1.91 that the ions add to the mean permittivity, 0.45 comes from the vibration at 68 cm⁻¹ (kinetic energy 37% N, 35% Rb and 26% O), 0.39 from that at 76 cm⁻¹ (48% N, 36% Rb and 14% O) and 0.35 from that at 106 cm⁻¹ (43% Rb, 32% O and 21% N). The polar vibrations' mean frequency, weighted by what each adds and taken over inverse squares, is 84 cm⁻¹. That leaves out those under 68 cm⁻¹, which together add only 0.06.", "The lowest optical vibration's kinetic energy is 49% N and 40% O, and the highest one's 67% N and 28% O."]}, "run_times": {"this_property": ["r²SCAN DFPT Γ-point phonons, permittivity and Born charges with their ground state (18 atoms, 30 k-points, further k-points of its own for the field's response): 22 s on 16 vCPUs (AMD EPYC)."]}}